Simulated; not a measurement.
{"formula": "AgBC4N4", "space_group": "P-43m", "property": "elastic stiffness", "method": {"name": "r²SCAN, from the stresses under strains of about 1% with the atoms relaxed, at 0 K", "program": "dft", "known_error": "In our tests of r²SCAN on semiconductors and insulators without moments, the bulk modulus was typically 6% from the measured one (167 crystals), and the shear modulus 4%, mostly too high (57)."}, "notes": ["The constants are the independent ones, in Voigt's notation.", "The first three moduli are a polycrystal's, as Hill's means of Reuss's and Voigt's bounds, and they give the sound speeds and the Debye temperature. The hydrostatic bulk modulus is a single crystal's, in the limit of zero pressure. The minimum conductivity is Cahill's estimate of what vibrations alone would carry in the same solid fully disordered, at high temperature, and isn't the crystal's.", "An elastically stable crystal can still have unstable vibrations.", "The remaining notes are on the crystal's structure and ground state.", "The gap in r²SCAN is typically 20 to 30% too narrow, by our tests."], "values": {"bulk_modulus_GPa": 36.5, "shear_modulus_GPa": 3.1, "young_modulus_GPa": 9.0, "poisson_ratio": 0.46, "elastically_stable": true, "elastic_constants_GPa": {"C11": 38.7, "C12": 35.4, "C44": 4.8}, "density_g_per_cm3": 1.95, "hydrostatic_bulk_modulus_GPa": 36.5, "bulk_modulus_bounds_GPa": [36.5, 36.5], "shear_modulus_bounds_GPa": [2.6, 3.5], "universal_anisotropy_index": 1.7, "bulk_over_shear_modulus": 11.8, "young_moduli_along_x_y_z_GPa": [4.9, 4.9, 4.9], "linear_compressibilities_along_x_y_z_per_TPa": [9.13, 9.13, 9.13], "longitudinal_sound_speed_km_per_s": 4.56, "transverse_sound_speed_km_per_s": 1.26, "mean_sound_speed_km_per_s": 1.43, "debye_temperature_K": 160, "minimum_lattice_thermal_conductivity_W_per_m_K": 0.55}, "measured": ["Measured: density 1.964 g/cm³ (cubic, X-ray density)."], "structure": {"cell": {"a": 5.744}, "sites": [["Ag", "1a", 0, 0, 0], ["B", "1b", 0.5, 0.5, 0.5], ["C", "4e", 0.3408, 0.3408, 0.3408], ["N", "4e", 0.2251, 0.2251, 0.2251]], "relaxed_in": "r²SCAN", "starting_structure": "a calculated one from the Materials Project"}, "ground_state": {"method": "r²SCAN", "program": "dft", "energy_above_hull_meV_per_atom": 585, "magnetic_order": "none"}, "run_times": {"this_property": ["r²SCAN relaxation in a fixed cell for the elastic constants (10 atoms, 5×5×5 k-mesh, 5 steps): 12 s on 16 vCPUs (AMD EPYC).", "r²SCAN relaxation in a fixed cell for the elastic constants, 2 runs (10 atoms, 5×5×5 k-mesh): 13 s (2 steps) and 42 s (5 steps) on 4 vCPUs (AMD EPYC).", "Together these used 6.9 vCPU-minutes."]}}